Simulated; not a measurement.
{"series": "Ions by the loss of X from In(NCMe)X3, in the gas", "what_changes": "the ligand X", "about": "These values are gathered from the members' own records, and the series may have further members that aren't given here. A pair of members is compared in the methods that have both. The methods disagree on it if two put it in opposite orders, each by more than any stated margin, and it's otherwise too close to tell if one is within that margin. Signs are counted likewise. A percentage is null where the mean size is within the margin. Agreement between methods doesn't show that they're right.", "quantities": [{"quantity": "the threshold at 0 K of dissociative attachment, with the electron on what is lost, in eV", "methods_and_checks": ["A threshold is the least energy that an electron has to bring for the parts at rest, with no barrier or resonance calculated, and a negative one means that the step gives out energy. Single points in PySCF, in a triple-zeta basis with diffuse functions (quadruple zeta for CCSD(T)), on ωB97X-D3(BJ) structures, with a shared spin–orbit shift and, unless the value is vertical, zero-point energy. A member may never have been made. Each ion has the lowest form that any start reached. Other isomers weren't searched for, and may lie lower. Thresholds of attachment aren't checked against measurements."], "members": [{"member": "e⁻ + InH3(NCMe) → InH2(NCMe) + H⁻ (X = H)", "ωB97M-V": 2.41, "PBE0-D3(BJ)": 2.42, "r²SCAN-D4": 2.34, "B2GP-PLYP-D3(BJ)": 2.56, "CCSD(T)": 2.43}, {"member": "e⁻ + InMe3(NCMe) → InMe2(NCMe) + CH3⁻ (X = Me)", "ωB97M-V": 2.79, "PBE0-D3(BJ)": 2.77, "r²SCAN-D4": 2.64, "B2GP-PLYP-D3(BJ)": 2.8, "CCSD(T)": 2.78}, {"member": "e⁻ + InF3(NCMe) → InF2(NCMe) + F⁻ (X = F)", "ωB97M-V": 1.45, "PBE0-D3(BJ)": 1.4, "r²SCAN-D4": 1.39, "B2GP-PLYP-D3(BJ)": 1.42, "CCSD(T)": 1.54}, {"member": "e⁻ + InCl3(NCMe) → InCl2(NCMe) + Cl⁻ (X = Cl)", "ωB97M-V": 0.42, "PBE0-D3(BJ)": 0.39, "r²SCAN-D4": 0.34, "B2GP-PLYP-D3(BJ)": 0.44, "CCSD(T)": 0.48}, {"member": "e⁻ + InBr3(NCMe) → InBr2(NCMe) + Br⁻ (X = Br)", "ωB97M-V": 0.14, "PBE0-D3(BJ)": 0.12, "r²SCAN-D4": 0.05, "B2GP-PLYP-D3(BJ)": 0.2, "CCSD(T)": 0.18}], "agreement": {"margin": 0.05, "all methods": {"on_each_member's_sign": {"agree": 4, "disagree": 0, "too_close_to_tell": 1}, "on_each_pair's_order": {"agree": 10, "disagree": 0}}, "PBE0-D3(BJ) against ωB97M-V": {"on_each_member's_sign": {"agree": 5, "disagree": 0}, "on_each_pair's_order": {"agree": 10, "disagree": 0}, "mean_difference": -0.022, "mean_absolute_difference_as_percent_of_the_mean_size": 1.8, "mean_absolute_difference_in_changes_between_members_as_percent_of_their_mean_size": 1.8}, "r²SCAN-D4 against ωB97M-V": {"on_each_member's_sign": {"agree": 4, "disagree": 0, "too_close_to_tell": 1}, "on_each_pair's_order": {"agree": 10, "disagree": 0}, "mean_difference": -0.09, "mean_absolute_difference_as_percent_of_the_mean_size": 6.2, "mean_absolute_difference_in_changes_between_members_as_percent_of_their_mean_size": 2.7}, "B2GP-PLYP-D3(BJ) against ωB97M-V": {"on_each_member's_sign": {"agree": 5, "disagree": 0}, "on_each_pair's_order": {"agree": 10, "disagree": 0}, "mean_difference": 0.042, "mean_absolute_difference_as_percent_of_the_mean_size": 3.7, "mean_absolute_difference_in_changes_between_members_as_percent_of_their_mean_size": 5.6}, "CCSD(T) against ωB97M-V": {"on_each_member's_sign": {"agree": 5, "disagree": 0}, "on_each_pair's_order": {"agree": 10, "disagree": 0}, "mean_difference": 0.04, "mean_absolute_difference_as_percent_of_the_mean_size": 3.1, "mean_absolute_difference_in_changes_between_members_as_percent_of_their_mean_size": 3.3}}}, {"quantity": "the threshold at 0 K of dissociative ionisation, in eV", "methods_and_checks": ["A threshold is the least energy that an electron has to bring for the parts at rest, with no barrier or resonance calculated, and a negative one means that the step gives out energy. Single points in PySCF, in a triple-zeta basis with diffuse functions (quadruple zeta for CCSD(T)), on ωB97X-D3(BJ) structures, with a shared spin–orbit shift and, unless the value is vertical, zero-point energy. A member may never have been made. Each ion has the lowest form that any start reached. Other isomers weren't searched for, and may lie lower. The check that follows covers only the members that are marked as within it. On 16 measured thresholds of dissociative ionisation (of halomethanes, three hydrides and three carbonyls), ωB97M-V is off by a mean of 0.25 eV (2.1%), which passes the limit of 3% that was set beforehand, as do its trends."], "members": [{"member": "e⁻ + InH3(NCMe) → InH2(NCMe)⁺ + H + 2 e⁻ (X = H)", "ωB97M-V": 8.47, "PBE0-D3(BJ)": 8.35, "r²SCAN-D4": 8.44, "B2GP-PLYP-D3(BJ)": 8.35, "CCSD(T)": 8.51}, {"member": "e⁻ + InMe3(NCMe) → InMe2(NCMe)⁺ + CH3 + 2 e⁻ (X = Me)", "ωB97M-V": 7.61, "PBE0-D3(BJ)": 7.46, "r²SCAN-D4": 7.36, "B2GP-PLYP-D3(BJ)": 7.5, "CCSD(T)": 7.65}, {"member": "e⁻ + InF3(NCMe) → InF2(NCMe)⁺ + F + 2 e⁻ (X = F)", "ωB97M-V": 11.89, "PBE0-D3(BJ)": 11.74, "r²SCAN-D4": 11.89, "B2GP-PLYP-D3(BJ)": 11.91, "CCSD(T)": 12.02}, {"member": "e⁻ + InCl3(NCMe) → InCl2(NCMe)⁺ + Cl + 2 e⁻ (X = Cl)", "ωB97M-V": 10.63, "PBE0-D3(BJ)": 10.56, "r²SCAN-D4": 10.65, "B2GP-PLYP-D3(BJ)": 10.6, "CCSD(T)": 10.67}, {"member": "e⁻ + InBr3(NCMe) → InBr2(NCMe)⁺ + Br + 2 e⁻ (X = Br)", "ωB97M-V": 9.86, "PBE0-D3(BJ)": 9.88, "r²SCAN-D4": 9.97, "B2GP-PLYP-D3(BJ)": 9.92, "CCSD(T)": 9.96}], "agreement": {"margin": 0.05, "all methods": {"on_each_member's_sign": {"agree": 5, "disagree": 0}, "on_each_pair's_order": {"agree": 10, "disagree": 0}}, "PBE0-D3(BJ) against ωB97M-V": {"on_each_member's_sign": {"agree": 5, "disagree": 0}, "on_each_pair's_order": {"agree": 10, "disagree": 0}, "mean_difference": -0.094, "mean_absolute_difference_as_percent_of_the_mean_size": 1.1, "mean_absolute_difference_in_changes_between_members_as_percent_of_their_mean_size": 3.9}, "r²SCAN-D4 against ωB97M-V": {"on_each_member's_sign": {"agree": 5, "disagree": 0}, "on_each_pair's_order": {"agree": 10, "disagree": 0}, "mean_difference": -0.03, "mean_absolute_difference_as_percent_of_the_mean_size": 0.8, "mean_absolute_difference_in_changes_between_members_as_percent_of_their_mean_size": 7.2}, "B2GP-PLYP-D3(BJ) against ωB97M-V": {"on_each_member's_sign": {"agree": 5, "disagree": 0}, "on_each_pair's_order": {"agree": 10, "disagree": 0}, "mean_difference": -0.036, "mean_absolute_difference_as_percent_of_the_mean_size": 0.7, "mean_absolute_difference_in_changes_between_members_as_percent_of_their_mean_size": 4.6}, "CCSD(T) against ωB97M-V": {"on_each_member's_sign": {"agree": 5, "disagree": 0}, "on_each_pair's_order": {"agree": 10, "disagree": 0}, "mean_difference": 0.07, "mean_absolute_difference_as_percent_of_the_mean_size": 0.7, "mean_absolute_difference_in_changes_between_members_as_percent_of_their_mean_size": 2.2}}}, {"quantity": "the threshold at 0 K of dissociative attachment, with the electron on what remains, in eV", "methods_and_checks": ["A threshold is the least energy that an electron has to bring for the parts at rest, with no barrier or resonance calculated, and a negative one means that the step gives out energy. Single points in PySCF, in a triple-zeta basis with diffuse functions (quadruple zeta for CCSD(T)), on ωB97X-D3(BJ) structures, with a shared spin–orbit shift and, unless the value is vertical, zero-point energy. A member may never have been made. Each ion has the lowest form that any start reached. Other isomers weren't searched for, and may lie lower. Thresholds of attachment aren't checked against measurements."], "members": [{"member": "e⁻ + InH3(NCMe) → InH2(NCMe)⁻ (as loosely held pieces) + H (X = H)", "note": "InH2(NCMe)⁻ has 1 stretched or broken In–N bond (6.59 Å). Without the long bond, its pieces are InH2 (Hirshfeld charge -0.85) and C2H3N (Hirshfeld charge -0.15). So this value isn't comparable with an intact ion's.", "ωB97M-V": 1.73, "PBE0-D3(BJ)": 1.6, "r²SCAN-D4": 1.68, "B2GP-PLYP-D3(BJ)": 1.69, "CCSD(T)": 1.68}, {"member": "e⁻ + InMe3(NCMe) → InMe2(NCMe)⁻ (as loosely held pieces) + CH3 (X = Me)", "note": "InMe2(NCMe)⁻ has 1 stretched or broken In–N bond (6.22 Å). Without the long bond, its pieces are C2H6In (Hirshfeld charge -0.90) and C2H3N (Hirshfeld charge -0.10). So this value isn't comparable with an intact ion's.", "ωB97M-V": 1.55, "PBE0-D3(BJ)": 1.44, "r²SCAN-D4": 1.29, "B2GP-PLYP-D3(BJ)": 1.47, "CCSD(T)": 1.46}, {"member": "e⁻ + InF3(NCMe) → InF2(NCMe)⁻ (as loosely held pieces) + F (X = F)", "note": "InF2(NCMe)⁻ has 1 stretched or broken In–N bond (6.41 Å). Without the long bond, its pieces are InF2 (Hirshfeld charge -0.84) and C2H3N (Hirshfeld charge -0.16). So this value isn't comparable with an intact ion's.", "ωB97M-V": 1.62, "PBE0-D3(BJ)": 1.51, "r²SCAN-D4": 1.66, "B2GP-PLYP-D3(BJ)": 1.57, "CCSD(T)": 1.67}, {"member": "e⁻ + InCl3(NCMe) → InCl2(NCMe)⁻ (as loosely held pieces) + Cl (X = Cl)", "note": "InCl2(NCMe)⁻ has 1 stretched or broken In–N bond (7.21 Å). Without the long bond, its pieces are InCl2 (Hirshfeld charge -0.87) and C2H3N (Hirshfeld charge -0.13). So this value isn't comparable with an intact ion's.", "ωB97M-V": 0.78, "PBE0-D3(BJ)": 0.74, "r²SCAN-D4": 0.81, "B2GP-PLYP-D3(BJ)": 0.69, "CCSD(T)": 0.72}, {"member": "e⁻ + InBr3(NCMe) → InBr2(NCMe)⁻ (as loosely held pieces) + Br (X = Br)", "note": "InBr2(NCMe)⁻ has 1 stretched or broken In–N bond (7.40 Å). Without the long bond, its pieces are InBr2 (Hirshfeld charge -0.87) and C2H3N (Hirshfeld charge -0.13). So this value isn't comparable with an intact ion's.", "ωB97M-V": 0.14, "PBE0-D3(BJ)": 0.2, "r²SCAN-D4": 0.28, "B2GP-PLYP-D3(BJ)": 0.17, "CCSD(T)": 0.14}], "agreement": {"margin": 0.05, "all methods": {"on_each_member's_sign": {"agree": 5, "disagree": 0}, "on_each_pair's_order": {"agree": 9, "disagree": 0, "too_close_to_tell": 1}}, "PBE0-D3(BJ) against ωB97M-V": {"on_each_member's_sign": {"agree": 5, "disagree": 0}, "on_each_pair's_order": {"agree": 10, "disagree": 0}, "mean_difference": -0.066, "mean_absolute_difference_as_percent_of_the_mean_size": 7.7, "mean_absolute_difference_in_changes_between_members_as_percent_of_their_mean_size": 11.2}, "r²SCAN-D4 against ωB97M-V": {"on_each_member's_sign": {"agree": 5, "disagree": 0}, "on_each_pair's_order": {"agree": 9, "disagree": 0, "too_close_to_tell": 1}, "mean_difference": -0.02, "mean_absolute_difference_as_percent_of_the_mean_size": 8.9, "mean_absolute_difference_in_changes_between_members_as_percent_of_their_mean_size": 22.1}, "B2GP-PLYP-D3(BJ) against ωB97M-V": {"on_each_member's_sign": {"agree": 5, "disagree": 0}, "on_each_pair's_order": {"agree": 10, "disagree": 0}, "mean_difference": -0.046, "mean_absolute_difference_as_percent_of_the_mean_size": 5.0, "mean_absolute_difference_in_changes_between_members_as_percent_of_their_mean_size": 7.0}, "CCSD(T) against ωB97M-V": {"on_each_member's_sign": {"agree": 5, "disagree": 0}, "on_each_pair's_order": {"agree": 9, "disagree": 0, "too_close_to_tell": 1}, "mean_difference": -0.03, "mean_absolute_difference_as_percent_of_the_mean_size": 4.3, "mean_absolute_difference_in_changes_between_members_as_percent_of_their_mean_size": 8.5}}}]}